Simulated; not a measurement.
{"formula": "K2CaZr(C2O4)4·8H2O", "space_group": "I-4", "property": "surface energy and band edges", "of": {"face": "(1 0 1)", "terminations": ["O2H, with H at 0.32 Å beneath it as cut", "O, with 2 O at 0.33 Å and CaO2H at 0.73 Å beneath it as cut"]}, "method": {"name": "r²SCAN+rVV10 on a slab", "program": "dft"}, "notes": ["The slab's two sides differ, so its energy and stress are their means, and any pair of numbers is in the order of the terminations.", "The slab is bare and stoichiometric. A learned potential (PET-OMat) chose its cut.", "The remaining notes are on the crystal's structure and ground state.", "The gap in r²SCAN+rVV10 is typically 20 to 30% too narrow, by our tests."], "caution": "Some of these results are doubtful; see the notes after them.", "structure": {"cell": {"a": 11.294, "c": 8.66}, "sites": [["K", "2a", 0, 0, 0], ["K", "2c", 0, 0.5, 0.25], ["Ca", "2b", 0, 0, 0.5], ["Zr", "2d", 0, 0.5, 0.75], ["H", "8g", 0.0911, 0.2459, 0.2624], ["H", "8g", 0.0917, 0.7413, 0.9906], ["H", "8g", 0.1684, 0.7499, 0.1394], ["H", "8g", 0.1678, 0.2509, 0.1123], ["C", "8g", 0.0015, 0.2782, 0.5465], ["C", "8g", 0.0072, 0.7685, 0.7122], ["O", "8g", 0.0035, 0.2062, 0.4386], ["O", "8g", 0.005, 0.687, 0.8154], ["O", "8g", 0.0066, 0.3899, 0.5367], ["O", "8g", 0.016, 0.8755, 0.7341], ["O", "8g", 0.1469, 0.2951, 0.2057], ["O", "8g", 0.1478, 0.792, 0.044]], "relaxed_in": "r²SCAN+rVV10", "starting_structure": "a measured one from the Crystallography Open Database", "slab": {"atoms": 156, "thickness_A": 20.6, "surface_cell": {"a": 9.08, "b": 9.08, "gamma": 76.9}}}, "values": {"mean_surface_energy_J_per_m2": null, "ionisation_energy_eV": null, "electron_affinity_eV": null}, "ground_state": {"method": "r²SCAN+rVV10", "program": "dft", "energy_above_hull_meV_per_atom": 35, "magnetic_order": "none"}, "notes_on_the_results": {"notes": ["As cut, the slab has an electric field inside, from a polar cut or from charge that passes between its sides, and it wasn't relaxed. Another termination of this face needn't have one. Such a field tilts a slab's levels, and makes its energy depend on its thickness. So its figures are unreliable, and none is given as a value.", "The cut breaks 5.0 K–O (2.70 to 2.87 Å) and 2.5 Ca–O (2.39 to 2.47 Å) bonds per nm², besides 7.5 H···O (1.82 to 1.91 Å) hydrogen bonds, for the two new faces together."], "on_the_method": {"known_error": "None applies, since it gives no value."}}, "run_times": {"this_property": ["The learned potential PET-OMat, first guess at the structure, which DFT may not use (52 atoms): 22 s on 4 vCPUs (AMD EPYC).", "The learned potential PET-OMat, screening and relaxations of candidate slabs, 7 runs: from 11 s (at most 128 atoms) to 19 min (at most 200 atoms, 7 faces) on 16 vCPUs, summing to 52 min.", "r²SCAN+rVV10 single point, 17 runs: from 13 s (52 atoms, 30 k-points) to 22 min (260 atoms, 24 k-points, cell with vacuum) on 16 vCPUs, summing to 65 min.", "r²SCAN+rVV10 relaxation in a fixed cell, 4 runs (4 k-points, cell with vacuum): from 52 s (104 atoms, 8 steps) to 7.4 min (260 atoms, 14 steps) on 16 vCPUs (Intel Xeon), summing to 14 min.", "r²SCAN+rVV10 single point with band energies, 3 runs: from 9 s (52 atoms, 3×3×3 k-mesh, bands at 1 k-point) to 4.5 min (260 atoms, 6 k-points, bands at 14 k-points, cell with vacuum) on 16 vCPUs, summing to 7.1 min.", "HSE06 single point with band energies (52 atoms, 3×3×3 k-mesh, bands at 1 k-point): 30 s on 16 vCPUs (AMD EPYC).", "HSE06 single point (104 atoms, 4 k-points, cell with vacuum): 3.5 min on 16 vCPUs (Intel Xeon).", "Together these used 38 vCPU-hours.", "These runs were for 6 cuts of its faces together."]}}